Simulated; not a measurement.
{"formula": "LiRuCl2F4", "space_group": "P-42_1m", "property": "one free layer's structure and bands, and the energy to peel it off the crystal", "method": {"name": "r²SCAN+rVV10, with HSE06 for the gap that is marked so", "program": "dft", "known_error": "Layers with moments or a Hubbard U are all but untested against measurement, and in our tests of r²SCAN+rVV10 on others its exfoliation energies lay within the wide scatter of measurements for three crystals and 35% under the one measurement for a fourth, the gaps of 11 monolayers were on average a fifth narrower than tunnelling spectra give on a substrate (which itself narrows them), and the ionisation energies of three dichalcogenides were within 0.15 eV of the usual values on a substrate, so that with the narrow gaps their affinities came out 0.4 to 0.6 eV too large, while wide-gap BN's ionisation energy was 1.5 eV too small. Those tests were all without HSE06."}, "notes": ["The gap is called direct or indirect in the zone of the layer's magnetic cell.", "The layer's values leave out spin–orbit coupling.", "The free layer keeps the order of spins that it has within the crystal, and no other was tried.", "The shortest contact between the crystal's layers is Cl–Cl.", "The layer was relaxed with about 14 Å of vacuum between its images, keeping its symmetry, and wasn't tested for distortions or unstable vibrations. Its cell is converged to about 0.3% by its stress, with any steps made between relaxations in fixed cells.", "The space group and the ground state are the bulk crystal's, as are the sizes of the errors in the later notes, though their warnings about the method hold for the layer too.", "The remaining notes are on the crystal's structure and ground state.", "Without a U, the gap in r²SCAN+rVV10 of a compound with moments on an open d shell can be several times too narrow.", "r²SCAN+rVV10 can choose the wrong magnetic order, or give one to a crystal that really has none."], "caution": "Some of these results are doubtful; see the notes after them.", "values": {"exfoliation_energy_meV_per_Å2": 16.4, "exfoliation_energy_meV_per_atom": 24, "exfoliation_energy_from_a_better_stacking_meV_per_Å2": 17.0, "layer_band_gap_eV": 1.31, "layer_gap_is_direct": null, "layer_least_direct_gap_eV": 1.34, "layer_least_direct_gap_at": "Γ", "layer_band_gap_hse06_eV": 2.26, "layer_ionisation_energy_eV": 7.71, "layer_electron_affinity_eV": 6.4, "layer_magnetic_order": "antiferromagnetic", "layer_thickness_between_outermost_nuclei_Å": 7.55, "layer_strain_when_freed_percent": 0.0, "layer_spacing_in_the_crystal_Å": 10.12, "shortest_contact_between_layers_Å": 3.54}, "structure": {"free_layer": {"layer_group_in_its_standard_setting": "p-42_1m", "cell": {"a": 6.834, "b": 6.834, "gamma": 90.0}, "columns": ["element", "x", "y", "height_Å", "moment_within_its_sphere_μB"], "atoms": [["Li", 0.25, 0.75, -0.821, 0.0], ["Li", 0.75, 0.25, -0.821, 0.0], ["Li", 0.25, 0.25, 0.821, 0.0], ["Li", 0.75, 0.75, 0.821, 0.0], ["Ru", 0.25, 0.25, -2.233, -1.47], ["Ru", 0.75, 0.75, -2.233, 1.47], ["Ru", 0.25, 0.75, 2.233, 1.47], ["Ru", 0.75, 0.25, 2.233, -1.47], ["Cl", 0.25, 0.0188, -3.775, -0.16], ["Cl", 0.25, 0.4812, -3.775, -0.16], ["Cl", 0.75, 0.5188, -3.775, 0.16], ["Cl", 0.75, 0.9812, -3.775, 0.16], ["Cl", 0.0188, 0.75, 3.775, 0.16], ["Cl", 0.4812, 0.75, 3.775, 0.16], ["Cl", 0.5188, 0.25, 3.775, -0.16], ["Cl", 0.9812, 0.25, 3.775, -0.16], ["F", 0.0249, 0.75, -2.074, 0.1], ["F", 0.4751, 0.75, -2.074, 0.1], ["F", 0.5249, 0.25, -2.074, -0.1], ["F", 0.9751, 0.25, -2.074, -0.1], ["F", 0.25, 0.0606, -0.778, -0.06], ["F", 0.25, 0.4394, -0.778, -0.06], ["F", 0.75, 0.5606, -0.778, 0.06], ["F", 0.75, 0.9394, -0.778, 0.06], ["F", 0.0606, 0.75, 0.778, 0.06], ["F", 0.4394, 0.75, 0.778, 0.06], ["F", 0.5606, 0.25, 0.778, -0.06], ["F", 0.9394, 0.25, 0.778, -0.06], ["F", 0.25, 0.0249, 2.074, 0.1], ["F", 0.25, 0.4751, 2.074, 0.1], ["F", 0.75, 0.5249, 2.074, -0.1], ["F", 0.75, 0.9751, 2.074, -0.1]], "relaxed_in": "r²SCAN+rVV10"}, "bulk_crystal": {"cell": {"a": 4.833, "c": 10.116}, "sites": [["Li", "2c", 0, 0.5, 0.0811], ["Ru", "2c", 0, 0.5, 0.7795], ["Cl", "4e", 0.2315, 0.7315, 0.6272], ["F", "4e", 0.1896, 0.6896, 0.9234], ["F", "4e", 0.225, 0.725, 0.2051]], "relaxed_in": "r²SCAN+rVV10", "starting_structure": "a calculated one, made by putting other elements into a structure from the Materials Project or the Crystallography Open Database and relaxing it with the learned potential PET-OMat"}}, "ground_state": {"method": "r²SCAN+rVV10", "program": "dft", "energy_above_hull_meV_per_atom": 1, "magnetic_order": "antiferromagnetic"}, "notes_on_the_results": {"notes": ["By an estimate from runs of rigid layers, the crystal would gain 0.6 meV/Å² by sliding its layers to another stacking.", "The layer's gap comes out indirect, with its valence top at X and its conduction bottom at Γ, but by under 0.1 eV, too little for the method to settle.", "In HSE06, by the DFT code, at the same positions and without spin–orbit coupling, the layer's gap is 2.26 eV. The crystal's gap in HSE06 is 2.17 eV.", "The cell given is the layer's magnetic one, with 2 times the area of its chemical cell.", "The remaining notes are on the crystal's structure and ground state.", "The ground state leaves out spin–orbit coupling, which is strong on Ru, and can change or remove the moments, and with them the order and any gap."]}, "run_times": {"this_property": ["r²SCAN+rVV10 single point, 7 runs (32 atoms, spin-polarised): from 15 s to 23 s (both of those: 16 k-points, cell with vacuum) on 16 vCPUs (AMD EPYC), summing to 2.2 min.", "r²SCAN+rVV10 relaxation in a fixed cell, 3 runs (32 atoms, 16 k-points, spin-polarised, cell with vacuum): from 22 s (5 steps) to 32 s (6 steps) on 16 vCPUs (AMD EPYC), summing to 83 s.", "r²SCAN+rVV10 single point with band energies, 3 runs (32 atoms, 16 k-points, spin-polarised, cell with vacuum): from 24 s (bands at 8 k-points) to 55 s (bands at 48 k-points) on 16 vCPUs (AMD EPYC), summing to 2.2 min.", "HSE06 single point with band energies (32 atoms, 9 k-points, bands at 5 k-points, spin-polarised, cell with vacuum): 74 s on 32 vCPUs (AMD EPYC).", "HSE06 single point with band energies (32 atoms, 18 k-points, bands at 5 k-points, spin-polarised): 75 s on 16 vCPUs (AMD EPYC).", "Together these used 2.5 vCPU-hours."]}}